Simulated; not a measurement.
{"formula": "MgIn5S8", "space_group": "F-43m", "property": "electric field gradients and quadrupole couplings", "method": {"name": "r²SCAN", "program": "dft", "known_error": "In our tests on 74 crystals, 83 quadrupole couplings of various elements lay typically 10% from the measured ones, and within 25% four times in five, though small ones can be far off."}, "notes": ["The gradients are for atoms at rest. Vzz is the tensor's principal value of largest size. A coupling is the size of eQVzz/h, for the isotope's tabulated quadrupole moment Q (Stone, IAEA, INDC(NDS)-0833, 2021). A site's number counts its element's sites in the structure's order.", "Spin–orbit coupling is left out, which can move the gradients at and beside In. In our tests it moved some heavy elements' by next to nothing, and Bi's in Bi₂Se₃ by over half."], "caution": "Some of these results are doubtful; see the notes after them.", "structure": {"cell": {"a": 10.914}, "sites": [["Mg", "4a", 0, 0, 0], ["In", "4c", 0.25, 0.25, 0.25], ["In", "16e", 0.6272, 0.6272, 0.6272], ["S", "16e", 0.3837, 0.3837, 0.3837], ["S", "16e", 0.8686, 0.8686, 0.8686]], "relaxed_in": "r²SCAN", "starting_structure": "a calculated one from the Alexandria database"}, "values": {"sites": {"Mg": {"Vzz_1e21_V_per_m2": 0.0}, "In1": {"Vzz_1e21_V_per_m2": 0.0}, "In2": {"Vzz_1e21_V_per_m2": -1.21, "asymmetry": 0.0, "Vzz_axis": "along ⟨111⟩", "isotope": "115In", "quadrupole_coupling_size_MHz": 22.6, "highest_NQR_line_MHz": 3.77}, "S1": {"Vzz_1e21_V_per_m2": 6.63, "asymmetry": 0.0, "isotope": "33S", "quadrupole_coupling_size_MHz": 11.1, "highest_NQR_line_MHz": 5.56}, "S2": {"Vzz_1e21_V_per_m2": 0.2, "asymmetry": 0.0, "isotope": "33S", "quadrupole_coupling_size_MHz": 0.332, "highest_NQR_line_MHz": 0.166}}}, "ground_state": {"method": "r²SCAN", "program": "dft", "energy_above_hull_meV_per_atom": 39, "magnetic_order": "none"}, "notes_on_the_results": {"notes": ["By Löwdin's projections, In2's p orbital along the axis of Vzz holds 0.50 electrons, and the two across it 0.51 each on average. These counts move charge from anions to cations, so they compare only between sites with like neighbours, and to about 0.03 electron. In our tests an imbalance of under 0.2 electron followed the gradient poorly.", "At S1 and S2, a coarser mesh of k-points may change the gradient by up to a quarter, or by 0.04 × 10²¹ V/m² where it is small.", "The remaining notes are on the crystal's structure and ground state.", "The ground state's Fermi level lies about 1.4 eV above a gap of about 1.2 eV, with 1 electron between them for every 14 atoms."]}, "run_times": {"this_property": ["r²SCAN single point with electric field gradients (14 atoms, 9×9×9 k-mesh): 9 s on 16 vCPUs (AMD EPYC).", "r²SCAN single point with electric field gradients (14 atoms, 7×7×7 k-mesh): 21 s on 4 vCPUs (AMD EPYC).", "r²SCAN single point (14 atoms, 7×7×7 k-mesh): 27 s on 4 vCPUs (AMD EPYC).", "Together these used 5.6 vCPU-minutes."]}}